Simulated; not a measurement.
{"formula": "Au5GaAl", "space_group": "Imma", "property": "electric field gradients and quadrupole couplings", "method": {"name": "r²SCAN", "program": "dft", "known_error": "These runs use's own PAW data, which differ from the ground state's."}, "notes": ["The gradients are for atoms at rest. Vzz is the tensor's principal value of largest size. A coupling is the size of eQVzz/h, for the isotope's tabulated quadrupole moment Q (Stone, IAEA, INDC(NDS)-0833, 2021). A site's number counts its element's sites in the structure's order.", "Spin–orbit coupling is left out, which can move the gradients at and beside Au. In our tests it moved some heavy elements' by next to nothing, and Bi's in Bi₂Se₃ by over half."], "caution": "Some of these results are doubtful; see the notes after them.", "structure": {"cell": {"a": 6.133, "b": 7.714, "c": 10.988}, "sites": [["Au", "4e", 0, 0.25, 0.053], ["Au", "16j", 0.2361, 0.0466, 0.6197], ["Ga", "4c", 0.25, 0.25, 0.25], ["Al", "4e", 0, 0.25, 0.7561]], "relaxed_in": "r²SCAN", "starting_structure": "a calculated one from the Alexandria database"}, "values": {"sites": {"Au1": {"Vzz_1e21_V_per_m2": -3.2, "asymmetry": 0.74, "Vzz_axis": "along b", "isotope": "197Au", "quadrupole_coupling_size_MHz": 42.3, "highest_NQR_line_MHz": 23.0}, "Au2": {"Vzz_1e21_V_per_m2": -12.8, "asymmetry": 0.22, "Vzz_axis": "at 33° to its shortest bond (to Al)", "isotope": "197Au", "quadrupole_coupling_size_MHz": 169, "highest_NQR_line_MHz": 85.1}, "Ga": {"Vzz_1e21_V_per_m2": 10.8, "asymmetry": 0.45, "isotope": "69Ga", "quadrupole_coupling_size_MHz": 44.6, "highest_NQR_line_MHz": 23.1}, "Al": {"Vzz_1e21_V_per_m2": -0.76, "asymmetry": 0.5, "isotope": "27Al", "quadrupole_coupling_size_MHz": 2.68, "highest_NQR_line_MHz": 0.768}}}, "ground_state": {"method": "r²SCAN", "program": "dft", "energy_above_hull_meV_per_atom": 66, "magnetic_order": "none"}, "notes_on_the_results": {"notes": ["At Au1, a coarser mesh of k-points changes the gradient by 14%.", "By Löwdin's projections in the DFT code, Au1's d orbitals hold 9.69 electrons, and dxy + dx²−y² − (dxz + dyz)/2 − dz² is −0.05, with z along the axis of Vzz; Au2's d orbitals hold 9.67 electrons, and dxy + dx²−y² − (dxz + dyz)/2 − dz² is +0.03, with z along the axis of Vzz. These counts move charge from anions to cations, so they compare only between sites with like neighbours, and to about 0.03 electron. A positive imbalance makes Vzz more positive, but uneven p orbitals, which aren't counted, often outweigh it.", "The gradient at Au1 and Au2 is less sure than the known error says. Those of linear gold(I) were 11 to 38% too small, and those of square-planar gold(III) up to 1.9 mm/s off, most of all where the measured one is near zero.", "At Ga and Al, a coarser mesh of k-points may change the gradient by up to a quarter, or by 0.04 × 10²¹ V/m² where it is small."]}, "run_times": {"this_property": ["r²SCAN single point with electric field gradients (14 atoms, 756 k-points): 3.0 min on 4 vCPUs (Intel Xeon).", "r²SCAN single point with electric field gradients on a coarser k-mesh as a check (14 atoms, 384 k-points): 32 s on 4 vCPUs (Intel Xeon).", "r²SCAN single point (14 atoms, 384 k-points): 27 s on 16 vCPUs (Intel Xeon).", "Together these used 21 vCPU-minutes."]}}